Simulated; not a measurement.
{"formula": "Na3Pr2TmSe6", "space_group": "C2/m", "property": "orbital make-up of the electronic states", "method": {"name": "r²SCAN+rVV10, with Löwdin's projections of the states", "program": "our DFT code", "known_error": "In our tests on 61 crystals, our DFT code and VASP agreed within 0.05 eV on a centre and 1 point on a share nine times in ten, but another choice of orbitals often changes a share by 10 to 60% of itself, and typically moves a centre by 0.1 eV, or by 0.3 for an early metal's d and 0.7 for a metal's p."}, "notes": ["Our DFT code projects the states on free atoms' orbitals, made orthogonal by Löwdin's method, and our own script averages over energy, so counts and shares are approximate.", "A shell's centre is the mean energy of the middle 80% of its filled states, over all its element's atoms, and its marks are the means around their 10% and 90% points. Its count includes its share of the bonds, so a formally empty shell has one too.", "Energies are from the valence-band top, and states are counted down to −17 eV. A shell may have gaps between its marks, so its centre is a mean and needn't be a level. Weight in a distant band can pull a mark far out, and the centre too.", "The shares of the highest filled and the lowest empty state are means over any states that are degenerate with them. Those within 0.3 eV can differ, since a flatter band nearby can outweigh that state.", "The rest of the states lies in shells that aren't named, such as most elements' outer s, or in no orbital, as between the atoms. Most metals' empty p shells aren't projected on, so their neighbours' counts and shares take in part of that weight.", "The d shells of Pr and Tm are wide enough to take in part of the neighbours' states, so their weight in the filled states can be too high.", "These states are calculated without spin–orbit coupling, which would split Se 4p.", "The remaining notes are on the crystal's structure and ground state.", "Pr and Tm are calculated as trivalent, with their 4f electrons held in the core, so those moments and levels are left out. Their PAW files are pslibrary's, regenerated with an added f projector that was set by agreement with VASP.", "Tm's empty 4f level may really lie below the conduction band, and narrow the gap.", "The gap in r²SCAN+rVV10 is usually too narrow, unless a real 4f level lies inside it."], "values": {"filled_shells": {"Pr 5d": {"electrons_per_atom": 1.8, "centre_eV": null, "lower_mark_eV": null, "upper_mark_eV": -1.0}, "Tm 5d": {"electrons_per_atom": 1.8, "centre_eV": null, "lower_mark_eV": null, "upper_mark_eV": -1.1}, "Se 4p": {"electrons_per_atom": 4.9, "centre_eV": -1.53, "lower_mark_eV": -2.7, "upper_mark_eV": -0.5}}, "shares_within_0.3_eV_of_the_valence_band_top_percent": {"Se 4p": 96, "Pr 5d": 2, "Tm 5d": 1, "the rest": 2}, "shares_within_0.3_eV_of_the_conduction_band_bottom_percent": {"Pr 5d": 64, "Tm 5d": 17, "Se 4p": 10, "the rest": 9}, "shares_of_the_highest_filled_state_percent": {"Se 4p": 99, "the rest": 1}, "shares_of_the_lowest_empty_state_percent": {"Pr 5d": 63, "Tm 5d": 20, "Se 4p": 8, "the rest": 9}}, "structure": {"cell": {"a": 7.286, "b": 12.622, "c": 7.295, "beta": 109.5}, "sites": [["Na", "2a", 0, 0, 0], ["Na", "4g", 0, 0.3316, 0], ["Pr", "4h", 0, 0.1663, 0.5], ["Tm", "2d", 0, 0.5, 0.5], ["Se", "4i", 0.2595, 0, 0.7369], ["Se", "8j", 0.2393, 0.3399, 0.7381]], "relaxed_in": "r²SCAN+rVV10", "starting_structure": "a calculated one from the Alexandria database"}, "ground_state": {"method": "r²SCAN+rVV10", "program": "our DFT code", "energy_above_hull_meV_per_atom": 8, "magnetic_order_without_4f_moments": "none"}, "notes_on_the_results": {"notes": ["Part of Pr 5d lies far down, among the s bands, which pull its lower mark down to −9.7 eV, and can pull its centre too, which comes out at −2.49 eV, so neither is given as a value.", "Part of Tm 5d lies far down, among the s bands, which pull its lower mark down to −11.0 eV, and can pull its centre too, which comes out at −2.71 eV, so neither is given as a value."]}, "run_times": {"this_property": ["Our DFT code, r²SCAN+rVV10 single point with density of states (12 atoms, 4×4×4 k-mesh, 648-point k-mesh for the density of states): 58 s on 16 vCPUs (Intel Xeon)."]}}